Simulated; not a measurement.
{"formula": "K2Cu2GeS4", "space_group": "P2/c", "property": "phonon spectrum", "method": {"name": "harmonic phonons by finite displacements in r²SCAN", "program": "The DFT code for the forces and phonopy 4.13 for the interpolation, with our own scripts for the force constants and sums", "known_error": "In our tests of r²SCAN on insulators without moments, the highest optical frequency at Γ, without any longitudinal shift, was typically 1.3% from the measured one (91 crystals) and the entropy at 298 K 1.2% (62), with nine in ten within about 6 and 4%, but one soft polar mode was 30% too low."}, "notes": ["The force constants are from frozen waves at 8 distinct wavevectors, on a superlattice that is at least 10 Å across.", "The LO–TO splitting is from Born charges and ε∞ found by perturbation theory with r²SCAN.", "The optical frequencies at Γ are without the shift of the longitudinal modes.", "The sums over the modes are given whether or not the crystal survives to each temperature, and leave out anharmonicity and thermal expansion.", "An instability between the calculated wavevectors could be missed, as could a weak one to a uniform strain.", "The Debye temperature is that of a Debye spectrum with the same mean frequency, and can lie far from the usual one, which rests on the sound waves.", "The dispersion's lines are in the reciprocal axes of the conventional cell, and run from Γ up to the wave that doubles the primitive cell. A point with * is interpolated, which is least sure for the lowest branches, and can make a real mode imaginary. At ζ = 0 the longitudinal modes have their shift for that direction.", "Wavevectors q are in the reciprocal axes of the conventional cell.", "The remaining notes are on the crystal's structure and ground state.", "r²SCAN puts Cu's and Ag's filled d levels too high, so such a compound's gap is typically 0.6 to 1.1 eV too narrow, and can close."], "values": {"has_imaginary_modes": false, "highest_frequency_cm-1": 397, "optical_frequencies_at_gamma_cm-1": [49, 52, 53, 59, 70, 74, 75, 77, 79, 82, 87, 93, 94, 94, 99, 103, 105, 107, 108, 109, 118, 122, 126, 132, 133, 133, 134, 151, 156, 179, 182, 188, 195, 196, 208, 226, 236, 256, 265, 265, 268, 285, 288, 341, 344, 355, 364, 365, 366, 375, 394], "highest_longitudinal_frequency_at_gamma_cm-1": 397, "frequencies_at_zone_boundary_cm-1": {"q = (0, 0, 1/2)": [32, 32, 40, 40, 58, 58, 62, 62, 69, 69, 80, 80, 86, 86, 92, 92, 95, 95, 101, 101, 108, 108, 114, 114, 120, 120, 131, 131, 146, 146, 152, 152, 182, 182, 201, 201, 205, 205, 237, 237, 249, 249, 279, 279, 282, 282, 343, 343, 358, 358, 371, 371, 395, 395], "q = (1/2, 0, 0)": [33, 44, 44, 50, 51, 53, 72, 74, 75, 76, 77, 80, 82, 84, 86, 94, 98, 102, 105, 109, 109, 111, 115, 116, 117, 125, 128, 132, 139, 140, 144, 164, 180, 180, 190, 193, 201, 209, 222, 239, 262, 264, 266, 266, 286, 288, 341, 343, 348, 364, 365, 373, 390, 394], "q = (1/2, 0, 1/2)": [48, 48, 48, 48, 57, 57, 64, 64, 74, 74, 81, 81, 87, 87, 88, 88, 97, 97, 105, 105, 110, 110, 111, 111, 117, 117, 133, 133, 137, 137, 157, 157, 180, 180, 195, 195, 205, 205, 235, 235, 250, 250, 279, 279, 282, 282, 342, 342, 352, 352, 380, 380, 388, 388], "q = (0, 1/2, 0)": [51, 58, 59, 61, 64, 68, 70, 74, 74, 77, 77, 79, 83, 85, 85, 87, 89, 89, 94, 104, 105, 107, 110, 113, 120, 123, 129, 130, 141, 141, 145, 155, 164, 167, 194, 195, 195, 195, 243, 247, 249, 251, 277, 279, 279, 282, 344, 344, 367, 369, 369, 372, 372, 381], "q = (1/2, 1/2, 1/2)": [53, 53, 57, 57, 61, 61, 72, 72, 77, 77, 79, 79, 85, 85, 87, 87, 92, 92, 99, 99, 103, 103, 114, 114, 125, 125, 132, 132, 142, 142, 151, 151, 173, 173, 179, 179, 201, 201, 240, 240, 261, 261, 266, 266, 284, 284, 343, 343, 361, 361, 375, 375, 380, 380], "q = (1/2, 1/2, 0)": [53, 57, 58, 60, 62, 67, 69, 72, 75, 75, 80, 81, 82, 83, 89, 90, 91, 92, 95, 97, 102, 103, 114, 118, 121, 126, 128, 134, 142, 142, 144, 154, 167, 167, 193, 194, 196, 196, 244, 245, 249, 253, 272, 276, 282, 283, 343, 343, 359, 364, 372, 377, 379, 382], "q = (0, 1/2, 1/2)": [55, 55, 56, 56, 62, 62, 70, 70, 74, 74, 82, 82, 84, 84, 90, 90, 93, 93, 100, 100, 105, 105, 112, 112, 125, 125, 130, 130, 139, 139, 148, 148, 176, 176, 179, 179, 201, 201, 239, 239, 262, 262, 268, 268, 284, 284, 344, 344, 366, 366, 370, 370, 379, 379]}, "dispersion_cm-1": {"(ζ, 0, 0)": {"ζ = 0": [0, 0, 0, 49, 53, 55, 59, 70, 74, 75, 77, 79, 83, 87, 93, 94, 95, 99, 103, 106, 108, 109, 110, 118, 122, 132, 133, 133, 134, 143, 156, 165, 179, 182, 188, 195, 196, 208, 226, 236, 265, 265, 265, 268, 285, 288, 341, 344, 355, 364, 365, 366, 389, 394], "ζ = 1/4*": [19, 30, 45, 45, 51, 59, 60, 72, 73, 74, 76, 80, 85, 86, 89, 94, 98, 98, 102, 106, 110, 111, 112, 115, 119, 128, 131, 134, 138, 141, 157, 160, 179, 181, 189, 194, 199, 208, 224, 238, 263, 264, 265, 267, 286, 288, 341, 344, 351, 360, 369, 371, 390, 394], "ζ = 1/2": [33, 44, 44, 50, 51, 53, 72, 74, 75, 76, 77, 80, 82, 84, 86, 94, 98, 102, 105, 109, 109, 111, 115, 116, 117, 125, 128, 132, 139, 140, 144, 164, 180, 180, 190, 193, 201, 209, 222, 239, 262, 264, 266, 266, 286, 288, 341, 343, 348, 364, 365, 373, 390, 394]}, "(0, ζ, 0)": {"ζ = 0": [0, 0, 0, 50, 52, 53, 59, 72, 74, 75, 79, 79, 82, 87, 94, 94, 96, 99, 104, 105, 107, 108, 109, 118, 126, 127, 132, 133, 134, 134, 151, 156, 179, 188, 191, 195, 196, 208, 230, 236, 256, 265, 265, 268, 285, 288, 341, 344, 355, 365, 366, 375, 383, 394], "ζ = 1/4*": [36, 40, 52, 52, 59, 60, 64, 71, 73, 79, 80, 80, 82, 84, 86, 90, 94, 96, 97, 98, 101, 110, 115, 116, 123, 127, 130, 131, 138, 139, 145, 152, 177, 182, 186, 194, 196, 204, 238, 238, 252, 260, 272, 272, 283, 286, 341, 345, 360, 366, 369, 373, 379, 388], "ζ = 1/2": [51, 58, 59, 61, 64, 68, 70, 74, 74, 77, 77, 79, 83, 85, 85, 87, 89, 89, 94, 104, 105, 107, 110, 113, 120, 123, 129, 130, 141, 141, 145, 155, 164, 167, 194, 195, 195, 195, 243, 247, 249, 251, 277, 279, 279, 282, 344, 344, 367, 369, 369, 372, 372, 381]}, "(0, 0, ζ)": {"ζ = 0": [0, 0, 0, 49, 52, 53, 59, 70, 74, 77, 77, 79, 84, 87, 93, 94, 95, 99, 103, 105, 108, 109, 111, 118, 122, 126, 133, 133, 134, 140, 154, 156, 179, 182, 195, 196, 208, 212, 226, 239, 258, 265, 265, 268, 285, 288, 341, 344, 355, 364, 365, 374, 394, 395], "ζ = 1/4*": [17, 22, 33, 43, 49, 56, 59, 69, 71, 76, 78, 81, 84, 88, 92, 93, 95, 97, 101, 102, 107, 108, 114, 115, 121, 122, 131, 132, 140, 145, 152, 155, 181, 182, 197, 199, 206, 210, 229, 242, 249, 257, 273, 274, 284, 286, 341, 344, 356, 361, 368, 373, 395, 395], "ζ = 1/2": [32, 32, 40, 40, 58, 58, 62, 62, 69, 69, 80, 80, 86, 86, 92, 92, 95, 95, 101, 101, 108, 108, 114, 114, 120, 120, 131, 131, 146, 146, 152, 152, 182, 182, 201, 201, 205, 205, 237, 237, 249, 249, 279, 279, 282, 282, 343, 343, 358, 358, 371, 371, 395, 395]}}, "density_of_states": {"bin_width_cm-1": 20, "percent_of_modes": [0, 1, 8, 11, 14, 11, 8, 6, 3, 6, 3, 2, 4, 5, 4, 0, 0, 5, 6, 3]}, "mean_frequency_cm-1": 170, "mean_frequency_by_element_cm-1": {"K": 104, "Cu": 96, "Ge": 203, "S": 232}, "debye_temperature_of_the_mean_frequency_K": 326, "widest_gap_cm-1": 53, "branch_groups": [{"branches": 38, "range_cm-1": [0, 214], "kinetic_energy_percent": {"K": 31, "S": 29, "Cu": 29, "Ge": 10}}, {"branches": 8, "range_cm-1": [222, 288], "kinetic_energy_percent": {"S": 85, "Cu": 12}}, {"branches": 8, "range_cm-1": [341, 397], "kinetic_energy_percent": {"S": 76, "Ge": 24}}], "zero_point_energy_meV_per_atom": 31.6, "vibrational_free_energy_meV_per_atom": {"50 K": 31, "100 K": 26, "200 K": 5, "298 K": -27, "600 K": -168, "1000 K": -414}, "vibrational_entropy_J_per_K_mol_atoms": {"50 K": 5.0, "100 K": 13.6, "200 K": 26.7, "298 K": 35.7, "600 K": 52.5, "1000 K": 65.0}, "isochoric_heat_capacity_J_per_K_mol_atoms": {"50 K": 8.9, "100 K": 15.9, "200 K": 21.5, "298 K": 23.2, "600 K": 24.5, "1000 K": 24.8}, "isochoric_specific_heat_at_298_K_J_per_g_K": 0.514, "mean_on_site_force_constant_N_per_m": {"K": 27, "Cu": 47, "Ge": 243, "S": 120}, "rms_displacement_along_one_axis_at_298_K_Å": {"K": 0.154, "Cu": 0.156, "Ge": 0.101, "S": 0.115}, "rms_displacement_along_one_axis_at_0_K_Å": {"K": 0.068, "Cu": 0.059, "Ge": 0.043, "S": 0.055}, "rms_displacement_by_axis_at_298_K_Å": {"K": {"a": 0.16, "b": 0.142, "c": 0.16}, "Cu": {"a": 0.176, "b": 0.147, "c": 0.137}, "Ge": {"a": 0.1, "b": 0.104, "c": 0.101}, "S": {"a": 0.115, "b": 0.114, "c": 0.117}}}, "structure": {"cell": {"a": 7.082, "b": 5.337, "c": 11.118, "beta": 112.91}, "sites": [["K", "2a", 0, 0, 0], ["K", "2e", 0, 0.4742, 0.25], ["Cu", "4g", 0.5009, 0.2474, 0.028], ["Ge", "2f", 0.5, 0.7472, 0.25], ["S", "4g", 0.2955, 0.0313, 0.821], ["S", "4g", 0.2967, 0.4749, 0.5775]], "relaxed_in": "r²SCAN", "starting_structure": "a calculated one from the Open Quantum Materials Database"}, "ground_state": {"method": "r²SCAN", "program": "dft", "energy_above_hull_meV_per_atom": 8, "magnetic_order": "none"}, "notes_on_the_results": {"notes": ["The zone's boundary is listed only where a wave doubles the cell. The softest mode there has 46% of its kinetic energy on Cu, 25% on S, 18% on K and 12% on Ge, and moves the atoms mostly along a. Cu moves furthest."]}, "run_times": {"this_property": ["r²SCAN single point (18 atoms, 64 k-points): 19 s on 4 vCPUs (AMD EPYC).", "r²SCAN single point, 135 runs: from 8 s (18 atoms, 64 k-points) to 56 s (36 atoms, 32 k-points) on 16 vCPUs, summing to 52 min.", "r²SCAN DFPT permittivity and Born charges with their ground state (18 atoms, 36 k-points, further k-points of its own for the field's response): 56 s on 16 vCPUs (AMD EPYC).", "phonopy, phonon spectrum and thermal properties from given force constants (18 atoms): 4 s on 4 vCPUs (AMD EPYC).", "phonopy, phonon density of states from given force constants (18 atoms): 3 s on 4 vCPUs (AMD EPYC).", "phonopy, phonon dispersion from given force constants (18 atoms): 2 s on 4 vCPUs (AMD EPYC).", "Together these used 14 vCPU-hours."]}}